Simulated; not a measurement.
{"series": "On fluorinated bixbyite Y₂O₃(111), with 3.1 F per nm², a compound of Al hands one CH₃ to one Y atom, and leaves with one of the surface's halogen atoms", "what_changes": "the ligands that stay", "about": "These values are gathered from the members' own records, and the series may have further members that aren't given here. A pair of members is compared in the methods that have both. The methods disagree on it if two put it in opposite orders, each by more than any stated margin, and it's otherwise too close to tell if one is within that margin. Signs are counted likewise. A percentage is null where the mean size is within the margin. Agreement between methods doesn't show that they're right.", "quantities": [{"quantity": "the largest rise on the whole way from the reactants to the products, any desorption included, in eV", "methods_and_checks": ["A model of a step in thermal atomic layer etching. Materials and reagents are varied systematically, so this pair needn't be a known or workable etch. A star marks what is bound to the surface. Each gas is the one written molecule, though some would condense or form dimers, as those of Al and Ga do strongly. Plane-wave PAW DFT on slabs in the DFT code, with no zero-point terms. A learned potential proposed the structures, r²SCAN+rVV10 converged them, and any other method is a single point on those. This sort missed our check against the temperatures at which chlorosilanes begin to exchange Cl for F on fluoride powders, which tests only an order. Over 14 cases, the path's highest point over the free reagent in r²SCAN+rVV10 put 16 of 22 like pairs (73%) in the measured order, where the mark was 75% and chance gives 50%. No other reagent or sort of surface was tested. Si(CH₃)₄, which doesn't react, lay above SiCl₄ on 5 of the 5 fluorides that have both values, where the mark was 5 of 6. No single step's measured barrier was found. RPBE has no dispersion term, so can put a state that dispersion binds, as it does a large adsorbed molecule, far too high. The methods' agreement is therefore also counted without it. A search with twice the effort and another seed led DFT to a highest saddle or a product over 0.1 eV lower in 8 of 28 repeated cases (by up to 1.19 eV), and to another sort of outcome in 3. On bare oxides alone, it found a lower one in 4 of 7. "], "members": [{"member": "Al(CH₃)₃", "note": "F* + Al(CH₃)₃ → CH₃* + AlF(CH₃)₂. Al goes to a bridging F of the same Y atom. The Al–F bond is already made at the path's start, and its forming may have a barrier. In r²SCAN+rVV10 this path's own products lie 0.6 eV above the saddle. No path was converged up to one of its minima, so a higher saddle may lie there. Its own record lists a doubt. It counts from the gas bound at another site.", "r²SCAN+rVV10": 3.45, "HSE06-D3(BJ)": 3.55, "rev-vdW-DF2": 3.03, "RPBE": 2.29, "ωB97M-V": 3.43}, {"member": "AlCl(CH₃)₂", "note": "F* + AlCl(CH₃)₂ → CH₃* + AlFCl(CH₃). Al goes to a bridging F that isn't bonded to that Y atom. Once the gas had left, the ligand moved to another atom. The path was followed only to where the leaving halogen is still bonded to the surface, so a saddle may follow, and the rise may be larger. No saddle was found on its path. Its own record lists a doubt. It counts from the gas bound at another site.", "r²SCAN+rVV10": 3.95, "HSE06-D3(BJ)": 4.06, "rev-vdW-DF2": 3.56, "RPBE": 2.63, "ωB97M-V": 3.97}], "agreement": {"margin": 0.03, "all methods but RPBE": {"on_each_member's_sign": {"agree": 2, "disagree": 0}, "on_each_pair's_order": {"agree": 1, "disagree": 0}}, "all methods": {"on_each_member's_sign": {"agree": 2, "disagree": 0}, "on_each_pair's_order": {"agree": 1, "disagree": 0}}, "HSE06-D3(BJ) against r²SCAN+rVV10": {"on_each_member's_sign": {"agree": 2, "disagree": 0}, "on_each_pair's_order": {"agree": 1, "disagree": 0}, "mean_difference": 0.105, "mean_absolute_difference_as_percent_of_the_mean_size": 2.8, "mean_absolute_difference_in_changes_between_members_as_percent_of_their_mean_size": 2.0}, "rev-vdW-DF2 against r²SCAN+rVV10": {"on_each_member's_sign": {"agree": 2, "disagree": 0}, "on_each_pair's_order": {"agree": 1, "disagree": 0}, "mean_difference": -0.405, "mean_absolute_difference_as_percent_of_the_mean_size": 10.9, "mean_absolute_difference_in_changes_between_members_as_percent_of_their_mean_size": 6.0}, "ωB97M-V against r²SCAN+rVV10": {"on_each_member's_sign": {"agree": 2, "disagree": 0}, "on_each_pair's_order": {"agree": 1, "disagree": 0}, "mean_difference": 0.0, "mean_absolute_difference_as_percent_of_the_mean_size": 0.5, "mean_absolute_difference_in_changes_between_members_as_percent_of_their_mean_size": 8.0}, "RPBE against r²SCAN+rVV10": {"on_each_member's_sign": {"agree": 2, "disagree": 0}, "on_each_pair's_order": {"agree": 1, "disagree": 0}, "mean_difference": -1.24, "mean_absolute_difference_as_percent_of_the_mean_size": 33.5, "mean_absolute_difference_in_changes_between_members_as_percent_of_their_mean_size": 32.0}}}, {"quantity": "the adsorption energy, in eV", "methods_and_checks": ["A model of a step in thermal atomic layer etching. Materials and reagents are varied systematically, so this pair needn't be a known or workable etch. A star marks what is bound to the surface. Each gas is the one written molecule, though some would condense or form dimers, as those of Al and Ga do strongly. Plane-wave PAW DFT on slabs in the DFT code, with no zero-point terms. A learned potential proposed the structures, r²SCAN+rVV10 converged them, and any other method is a single point on those. This sort missed our check against the temperatures at which chlorosilanes begin to exchange Cl for F on fluoride powders, which tests only an order. Over 14 cases, the path's highest point over the free reagent in r²SCAN+rVV10 put 16 of 22 like pairs (73%) in the measured order, where the mark was 75% and chance gives 50%. No other reagent or sort of surface was tested. Si(CH₃)₄, which doesn't react, lay above SiCl₄ on 5 of the 5 fluorides that have both values, where the mark was 5 of 6. No single step's measured barrier was found. RPBE has no dispersion term, so can put a state that dispersion binds, as it does a large adsorbed molecule, far too high. The methods' agreement is therefore also counted without it. A search with twice the effort and another seed led DFT to a highest saddle or a product over 0.1 eV lower in 8 of 28 repeated cases (by up to 1.19 eV), and to another sort of outcome in 3. On bare oxides alone, it found a lower one in 4 of 7. "], "members": [{"member": "Al(CH₃)₃", "note": "F* + Al(CH₃)₃ → CH₃* + AlF(CH₃)₂. The gas is bound as an adduct, by its Al to the surface's O. Its own record lists a doubt.", "r²SCAN+rVV10": -2.56, "HSE06-D3(BJ)": -2.71, "rev-vdW-DF2": -2.16, "RPBE": -1.01, "ωB97M-V": -2.57}, {"member": "AlCl(CH₃)₂", "note": "F* + AlCl(CH₃)₂ → CH₃* + AlFCl(CH₃). The gas is bound as an adduct, by its Al to the surface's O. Once the gas had left, the ligand moved to another atom. Its own record lists a doubt.", "r²SCAN+rVV10": -3.03, "HSE06-D3(BJ)": -3.2, "rev-vdW-DF2": -2.64, "RPBE": -1.59, "ωB97M-V": -3.07}], "agreement": {"margin": 0.03, "all methods but RPBE": {"on_each_member's_sign": {"agree": 2, "disagree": 0}, "on_each_pair's_order": {"agree": 1, "disagree": 0}}, "all methods": {"on_each_member's_sign": {"agree": 2, "disagree": 0}, "on_each_pair's_order": {"agree": 1, "disagree": 0}}, "HSE06-D3(BJ) against r²SCAN+rVV10": {"on_each_member's_sign": {"agree": 2, "disagree": 0}, "on_each_pair's_order": {"agree": 1, "disagree": 0}, "mean_difference": -0.16, "mean_absolute_difference_as_percent_of_the_mean_size": 5.7, "mean_absolute_difference_in_changes_between_members_as_percent_of_their_mean_size": 4.3}, "rev-vdW-DF2 against r²SCAN+rVV10": {"on_each_member's_sign": {"agree": 2, "disagree": 0}, "on_each_pair's_order": {"agree": 1, "disagree": 0}, "mean_difference": 0.395, "mean_absolute_difference_as_percent_of_the_mean_size": 14.1, "mean_absolute_difference_in_changes_between_members_as_percent_of_their_mean_size": 2.1}, "ωB97M-V against r²SCAN+rVV10": {"on_each_member's_sign": {"agree": 2, "disagree": 0}, "on_each_pair's_order": {"agree": 1, "disagree": 0}, "mean_difference": -0.025, "mean_absolute_difference_as_percent_of_the_mean_size": 0.9, "mean_absolute_difference_in_changes_between_members_as_percent_of_their_mean_size": 6.4}, "RPBE against r²SCAN+rVV10": {"on_each_member's_sign": {"agree": 2, "disagree": 0}, "on_each_pair's_order": {"agree": 1, "disagree": 0}, "mean_difference": 1.49, "mean_absolute_difference_as_percent_of_the_mean_size": 53.5, "mean_absolute_difference_in_changes_between_members_as_percent_of_their_mean_size": 23.4}}}, {"quantity": "the reaction energy, in eV", "methods_and_checks": ["A model of a step in thermal atomic layer etching. Materials and reagents are varied systematically, so this pair needn't be a known or workable etch. A star marks what is bound to the surface. Each gas is the one written molecule, though some would condense or form dimers, as those of Al and Ga do strongly. Plane-wave PAW DFT on slabs in the DFT code, with no zero-point terms. A learned potential proposed the structures, r²SCAN+rVV10 converged them, and any other method is a single point on those. This sort missed our check against the temperatures at which chlorosilanes begin to exchange Cl for F on fluoride powders, which tests only an order. Over 14 cases, the path's highest point over the free reagent in r²SCAN+rVV10 put 16 of 22 like pairs (73%) in the measured order, where the mark was 75% and chance gives 50%. No other reagent or sort of surface was tested. Si(CH₃)₄, which doesn't react, lay above SiCl₄ on 5 of the 5 fluorides that have both values, where the mark was 5 of 6. No single step's measured barrier was found. RPBE has no dispersion term, so can put a state that dispersion binds, as it does a large adsorbed molecule, far too high. The methods' agreement is therefore also counted without it. A search with twice the effort and another seed led DFT to a highest saddle or a product over 0.1 eV lower in 8 of 28 repeated cases (by up to 1.19 eV), and to another sort of outcome in 3. On bare oxides alone, it found a lower one in 4 of 7. "], "members": [{"member": "Al(CH₃)₃", "note": "F* + Al(CH₃)₃ → CH₃* + AlF(CH₃)₂. Its own record lists a doubt. ", "r²SCAN+rVV10": 0.88, "HSE06-D3(BJ)": 0.84, "rev-vdW-DF2": 0.87, "RPBE": 1.03, "ωB97M-V": 0.86}, {"member": "AlCl(CH₃)₂", "note": "F* + AlCl(CH₃)₂ → CH₃* + AlFCl(CH₃). Once the gas had left, the ligand moved to another atom. A first search with the ligand held on the reacting atom put it 0.1 eV higher in r²SCAN+rVV10. Its own record lists a doubt.", "r²SCAN+rVV10": 0.92, "HSE06-D3(BJ)": 0.86, "rev-vdW-DF2": 0.92, "RPBE": 1.03, "ωB97M-V": 0.89}], "agreement": {"margin": 0.03, "all methods but RPBE": {"on_each_member's_sign": {"agree": 2, "disagree": 0}, "on_each_pair's_order": {"agree": 0, "disagree": 0, "too_close_to_tell": 1}}, "all methods": {"on_each_member's_sign": {"agree": 2, "disagree": 0}, "on_each_pair's_order": {"agree": 0, "disagree": 0, "too_close_to_tell": 1}}, "HSE06-D3(BJ) against r²SCAN+rVV10": {"on_each_member's_sign": {"agree": 2, "disagree": 0}, "on_each_pair's_order": {"agree": 0, "disagree": 0, "too_close_to_tell": 1}, "mean_difference": -0.05, "mean_absolute_difference_as_percent_of_the_mean_size": 5.6, "mean_absolute_difference_in_changes_between_members_as_percent_of_their_mean_size": 50.0}, "rev-vdW-DF2 against r²SCAN+rVV10": {"on_each_member's_sign": {"agree": 2, "disagree": 0}, "on_each_pair's_order": {"agree": 1, "disagree": 0}, "mean_difference": -0.005, "mean_absolute_difference_as_percent_of_the_mean_size": 0.6, "mean_absolute_difference_in_changes_between_members_as_percent_of_their_mean_size": 25.0}, "ωB97M-V against r²SCAN+rVV10": {"on_each_member's_sign": {"agree": 2, "disagree": 0}, "on_each_pair's_order": {"agree": 0, "disagree": 0, "too_close_to_tell": 1}, "mean_difference": -0.025, "mean_absolute_difference_as_percent_of_the_mean_size": 2.8, "mean_absolute_difference_in_changes_between_members_as_percent_of_their_mean_size": 25.0}, "RPBE against r²SCAN+rVV10": {"on_each_member's_sign": {"agree": 2, "disagree": 0}, "on_each_pair's_order": {"agree": 0, "disagree": 0, "too_close_to_tell": 1}, "mean_difference": 0.13, "mean_absolute_difference_as_percent_of_the_mean_size": 14.4, "mean_absolute_difference_in_changes_between_members_as_percent_of_their_mean_size": 100.0}}}]}